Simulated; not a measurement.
{"reaction": "BH2(OtBu) → BH + tBuOH", "what": "Reductive elimination of H–OtBu from (tert-butoxy)borane, in the gas", "ligands": {"OtBu": "tert-butoxo"}, "about": "Each species is calculated as one uncharged molecule in vacuum, in its lowest form found, whatever its form in a real solid, liquid or vapour. Molecules are chosen to fill series, and some have never been made.", "series": ["Reductive elimination of H–OtBu from MH2(OtBu), in the gas", "Reductive elimination of H–X from BH2X, in the gas"], "method": {"program": "The DFT code, in Gaussian basis sets, with all electrons and scalar relativity (X2C).", "structures": "Shapes, conformers and spins were searched with the learned potential OrbMol-v2. The lowest few of each spin were then relaxed in PBE0-D3(BJ), which also gave the harmonic vibrations. That used x2c-TZVPPall on C and H, and the energies' basis on other atoms.", "energies": "Single points on those structures, each with a search for lower electronic states, in x2c-TZVPPall (quadruple zeta from K on) with added diffuse functions, and with no counterpoise correction. Open shells are unrestricted, and so is a singlet where that lowers it. Each species has the spin that is lowest in ωB97M-V, which is the main method. ωB97M(2) is a double hybrid.", "CCSD(T)": "On restricted Hartree–Fock orbitals, in x2c-TZVPPall, plus MP2's change on going to x2c-QZVPPall with added diffuse functions. Hf to Hg instead have cc-pwCVTZ-PP and cc-pwCVQZ-PP, with core potentials. The valence is correlated, with any shells just under it, and the rest is frozen. It isn't extrapolated to a complete basis.", "thermal_terms": "An ideal gas at 1 bar, of rigid rotors with PBE0-D3(BJ)'s unscaled harmonic vibrations. The entropy of modes under about 100 cm⁻¹ is damped by Grimme's formula. Only one conformer counts, so entropies and free energies of floppy molecules are rough. All the methods share these terms, and the spin–orbit shift.", "charges_and_bond_orders": "Intrinsic charges and spin populations come from the DFT code's own form of intrinsic atomic orbitals, and bond orders are Wiberg–Mayer indices in similar orbitals.", "spin_orbit_coupling": "Only degenerate radicals' first-order lowering is counted, from their PBE0 orbitals, or for a free atom from the DFT code's built-in PBE atom."}, "check_against_measurements": "This reaction counts as unchecked, as the check had too few cases like it. On 16 measured enthalpies of reductive elimination (of H2, CH4, SiH4 or a halogen, mostly from groups 13 and 14), ωB97M-V is off by a mean of 11 kJ/mol (3.7%), and passes the marks that were set beforehand.", "check_of_the_search": "Of 139 random reactions that were searched again, with 2.5 times the effort and other random starts, 0 of 263 species and 2 of 32 saddles came out over 4 kJ/mol lower. The largest fall in a barrier was 41 kJ/mol (13%). The reaction enthalpies moved by a mean of 0.1 kJ/mol (0.04%). That leaves out 1 whose repeat hadn't ended.", "doubts": ["Some of these results are doubtful; see the notes after them."], "products_less_reactants": {"enthalpy_at_298_K_kJ_per_mol": {"ωB97M-V": 494.2, "PBE0-D3(BJ)": 510.7, "r²SCAN-D4": 514.9, "ωB97M(2)": 499.3, "CCSD(T)": 475.9}, "agreement": "The 5 values agree on its sign. They span 39 kJ/mol, or 8% of ωB97M-V's.", "its_parts_kJ_per_mol": {"ωB97M-V electronic energy": 506.2, "spin–orbit shift": 0.0, "PBE0-D3(BJ) zero-point energy": -17.8, "heating to 298 K": 5.8}, "PBE0-D3(BJ)_entropy_at_298_K_J_per_mol_K": 148, "ωB97M-V_Gibbs_energy_at_1_bar_kJ_per_mol": {"298 K": 450, "500 K": 419, "700 K": 388}, "D3(BJ)_dispersion's_part_of_PBE0's_value_kJ_per_mol": 5.6}, "barrier": {"path": "One step, in the reactant's spin, in which a hydrogen moves from the centre to the ligand, which leaves. No other mechanism was searched, and one may be faster.", "search": "It's the lowest found in 24 tries with the learned potential OrbMol-v2, refined in PBE0-D3(BJ). Only the potential's own saddle, which lies close by, was followed downhill to both sides.", "check_against_measurements": "This reaction counts as unchecked, as the check had too few cases like it. A check on 9 measured activation energies (of β-hydride elimination from alkyls of B, Al and Ga, and of the decay of SiH4, Si2H6 and GeH4) missed its marks, as only 5 gave a saddle in PBE0. With ωB97M-V added for such saddles, 9 of the same cases give one, and ωB97M-V is off by a mean of 10 kJ/mol (6.3%), and most on Si2H6, whose saddle lies under its products. Its changes between like molecules are 83% off, and too few are clear for a verdict.", "notes": ["In enthalpy the saddle lies below the separate products, so parting those takes more than this barrier."], "from_the_separate_reactants_to_the_saddle_without_tunnelling": {"enthalpy_at_298_K_kJ_per_mol": {"ωB97M-V": 445.6, "PBE0-D3(BJ)": 440.2, "r²SCAN-D4": 435.7, "ωB97M(2)": 452.9, "CCSD(T)": 446.3}, "agreement": "The 5 values agree on its sign. They span 17 kJ/mol, or 4% of ωB97M-V's.", "its_parts_kJ_per_mol": {"ωB97M-V electronic energy": 460.1, "spin–orbit shift": 0.0, "PBE0-D3(BJ) zero-point energy": -15.8, "heating to 298 K": 1.3}, "PBE0-D3(BJ)_entropy_at_298_K_J_per_mol_K": 14, "ωB97M-V_Gibbs_energy_at_1_bar_kJ_per_mol": {"298 K": 441, "500 K": 438, "700 K": 435}, "D3(BJ)_dispersion's_part_of_PBE0's_value_kJ_per_mol": -1.6}, "saddle_in_PBE0-D3(BJ)": {"imaginary_wavenumber_cm⁻¹": 1272, "breaking": [{"bond": "B–H", "length_Å": 1.573, "order": 0.34}, {"bond": "B–O", "length_Å": 1.472, "order": 1.07}], "forming": [{"bond": "O–H", "length_Å": 1.057, "order": 0.51}], "moving_hydrogen's_intrinsic_charge_e": 0.37, "centre's_intrinsic_charge_e": -0.22, "atoms_Å": "B 0.000 0.000 0.000; H -0.333 1.436 -0.550; H 0.858 -0.861 0.110; C 2.613 1.415 -1.186; C 1.482 0.997 -2.094; C 1.102 2.051 -3.099; C 1.696 -0.365 -2.695; O 0.224 0.819 -1.203; H 2.773 0.666 -0.408; H 3.535 1.504 -1.764; H 2.410 2.378 -0.717; H 0.883 3.002 -2.610; H 0.228 1.742 -3.674; H 1.929 2.213 -3.794; H 2.642 -0.385 -3.238; H 0.891 -0.623 -3.384; H 1.747 -1.119 -1.906"}}, "rates": {"method": "Transition-state theory for this one path, with no tunnelling or recrossing. It's capped where the step or its reverse would outrun the collisions of hard spheres 5 Å across. It's the forward rate alone, in the high-pressure limit, so a small molecule at a reactor's pressure can be far slower, and a surface far faster. The rates aren't checked against measurements, and an error of 10 kJ/mol changes one 8-fold at 300 °C. The methods share their entropies, whose error can be tenfold too, and isn't in the spread.", "200 °C": {"log10_of_the_rate_per_s": {"ωB97M-V": -36.7, "PBE0-D3(BJ)": -38.5, "r²SCAN-D4": -38.9, "ωB97M(2)": -37.2, "CCSD(T)": -35.5}, "spread_across_methods_in_powers_of_ten": 3.4, "in_ωB97M-V": {"set_by": "the products' parting", "ΔH_kJ_per_mol": 495, "log10_of_the_prefactor_of_exp(−ΔH/RT)_per_s": 18.0}}, "300 °C": {"log10_of_the_rate_per_s": {"ωB97M-V": -27.1, "PBE0-D3(BJ)": -28.7, "r²SCAN-D4": -29.0, "ωB97M(2)": -27.6, "CCSD(T)": -26.8}, "spread_across_methods_in_powers_of_ten": 2.2, "in_ωB97M-V": {"set_by": "the products' parting", "ΔH_kJ_per_mol": 496, "log10_of_the_prefactor_of_exp(−ΔH/RT)_per_s": 18.0}}, "400 °C": {"log10_of_the_rate_per_s": {"ωB97M-V": -20.7, "PBE0-D3(BJ)": -21.7, "r²SCAN-D4": -22.1, "ωB97M(2)": -21.2, "CCSD(T)": -20.7}, "spread_across_methods_in_powers_of_ten": 1.4, "in_ωB97M-V": {"set_by": "the saddle", "ΔH_kJ_per_mol": 447, "log10_of_the_prefactor_of_exp(−ΔH/RT)_per_s": 14.0}}}, "species": [{"species": "BH2(OtBu)", "name": "(tert-butoxy)borane", "formula": "C4H11BO", "spin": "singlet", "starts_relaxed": {"by the learned potential": 32, "by DFT, until clearly higher": 1}, "in_PBE0-D3(BJ)": {"bonds_to_the_centre": [{"ligand": "H", "count": 2, "distances_Å": {"B–H": 1.197}, "bond_order": 0.97, "relaxed_force_constant_N_per_m": 370, "ligand's_intrinsic_charge_e": 0.01}, {"ligand": "OtBu", "count": 1, "distances_Å": {"B–O": 1.338}, "bond_order": 1.32, "relaxed_force_constant_N_per_m": 702, "ligand's_intrinsic_charge_e": -0.13}], "angles_degrees": {"H–B–H": [122], "H–B–O": [116, 122]}, "centre's_charge_e": {"intrinsic": 0.14, "Bader": 2.05}, "dipole_moment_D": 1.93, "highest_filled_level_eV": -8.14, "orbital_gap_eV": 7.78, "zero_point_energy_kJ_per_mol": 388.1, "entropy_at_298_K_J_per_mol_K": 347, "strongest_harmonic_infrared_bands_[cm⁻¹,km/mol]": [[1228, 74], [1394, 87], [1408, 192], [2546, 107], [2635, 184]], "atoms_Å": "B 0.000 0.000 0.000; H -0.910 0.372 0.683; H 0.679 -0.940 0.314; C 2.617 0.518 -1.389; C 1.268 0.383 -2.075; C 1.117 1.418 -3.173; C 1.063 -1.018 -2.623; O 0.216 0.687 -1.128; H 2.722 -0.213 -0.586; H 3.422 0.353 -2.107; H 2.731 1.518 -0.969; H 1.227 2.424 -2.764; H 0.132 1.341 -3.634; H 1.875 1.271 -3.944; H 1.813 -1.237 -3.385; H 0.075 -1.107 -3.078; H 1.153 -1.764 -1.833"}}, {"species": "BH", "name": "boron monohydride", "formula": "HB", "spin": "singlet", "spins_tried": ["singlet", "triplet"], "starts_relaxed": {"by the learned potential": 18, "by DFT, until clearly higher": 2}, "in_PBE0-D3(BJ)": {"bonds_to_the_centre": [{"ligand": "H", "count": 1, "distances_Å": {"B–H": 1.234}, "bond_order": 1.0, "relaxed_force_constant_N_per_m": 301, "ligand's_intrinsic_charge_e": 0.01}], "centre's_charge_e": {"intrinsic": -0.01, "Bader": 0.68}, "dipole_moment_D": 1.41, "highest_filled_level_eV": -6.81, "orbital_gap_eV": 4.51, "zero_point_energy_kJ_per_mol": 14.1, "entropy_at_298_K_J_per_mol_K": 172, "strongest_harmonic_infrared_bands_[cm⁻¹,km/mol]": [[2352, 261]], "atoms_Å": "B 0.000 0.000 0.000; H -0.679 0.553 0.870"}}, {"species": "tBuOH", "name": "tert-butanol", "formula": "C4H10O", "smiles": "CC(C)(C)O", "spin": "singlet"}], "notes_on_the_results": {"doubts": ["The DFT code warned of BH in r²SCAN-D4 (unstable start), so that method's value is less sure."]}, "run_times": ["search over shapes, conformers and spins, with the learned potential OrbMol-v2, 3 runs (2 to 17 atoms): 12 to 58 s each on 4 vCPUs (AMD EPYC).", "PBE0-D3(BJ) relaxations and vibrations, in the DFT code (17 atoms): 68 s on 8 vCPUs (AMD EPYC).", "single points in four functionals, with PBE0's charges and bond orders, in the DFT code, 2 runs (17 atoms): 62 to 154 s each on 8 vCPUs (AMD EPYC).", "PBE0-D3(BJ) relaxations and vibrations, in the DFT code, 2 runs (2 to 15 atoms): 19 to 30 s each on 4 vCPUs (AMD EPYC).", "single points in four functionals, with PBE0's charges and bond orders, in the DFT code, 2 runs (2 to 15 atoms): 21 to 38 s each on 4 vCPUs (AMD EPYC).", "CCSD(T) in a triple-zeta basis, and MP2 in a quadruple-zeta one, in the DFT code, 3 runs (15 to 17 atoms): 28 to 121 s each on 16 vCPUs (AMD EPYC, Intel Xeon).", "CCSD(T) in a triple-zeta basis, and MP2 in a quadruple-zeta one, in the DFT code (2 atoms): 8 s on 4 vCPUs (AMD EPYC).", "search for the saddle point, with the learned potential OrbMol-v2 (17 atoms): 270 s on 4 vCPUs (AMD EPYC).", "PBE0-D3(BJ) saddle search and vibrations, in the DFT code (17 atoms): 57 s on 8 vCPUs (AMD EPYC)."]}